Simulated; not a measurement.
{"material": "amorphous SiO₂/largely crystalline HfO₂ with an oxide layer of 75% Li and 25% Y", "family": "dipole layers between amorphous silica and largely crystalline hafnia", "design": {"dopant": "Y", "codopant": "Li", "share": 75}, "added_cations_1e14_per_cm2": {"Li": 5.44, "Y": 1.81}, "method": "Learned potentials made this structure. NEP89 quenched the two films, and PET-MAD relaxed them, and then, with every mass set to 25 u, melted the middle of the stack at 5000 K, held it at 3200 K for 4.5 ps, cooled it to 1400 K in 9 ps and then to 100 K, and relaxed it. r²SCAN at 500 eV (PAW, Γ point, dipole correction) then relaxed it for up to 12 steps, towards 0.12 eV/Å. Atoms tagged 0 stayed where the potentials put them, and those tagged 2 moved as one body. The undoped stacks' and crystalline oxides' values were calculated beforehand in the DFT code, with the same PAW files. A threshold shift is the vacuum step of a blank, which is the same stack with a layer of HfO₂, less this stack's.", "check_against_measurements": "This method missed its check: for six elements, differences between mean shifts were 0.32 V off, where 0.25 was allowed and predicting no change gives 0.44. That supports a large change's direction, and not its size. The other quantities are unchecked. No measured shift was compared for Li. Measured with Y alone, in other stacks: −0.14 V for 0.1 nm of its oxide, and −0.22 V for 0.7 nm (Zheng et al., IEEE Transactions on Electron Devices, 2022).", "limits": "There is no silicon channel, gate metal or fixed charge, and the layer was put at the interface by hand. The potentials have no explicit long-range electrostatics. PET-MAD's energies favour large dipoles more than r²SCAN's do, so it probably exaggerates differences between layers. The slab's free faces can set its gap. The melt's height is fixed by an assumed volume for each oxide, which the added thickness mostly repeats.", "note": "This is one small glass. Its step scatters from glass to glass by 0.6 to 1.2 V, depending on the layer, so only the mean of many is a prediction. A state's shares are as the DFT code divides it among the atoms, and another division would give other shares.", "zero_of_the_shifts": "The blank only adds HfO₂ to HfO₂, which should shift nothing, yet its vacuum step lies 0.26 ± 0.05 V from that of the stack with no layer, for an unknown cause. So the zero of these shifts is unsure by about that much, and those from the blank were mostly more negative than the measured ones.", "threshold_shift_of_all_cells_V": {"mean": -0.751, "standard_error": 0.082, "cells": 127, "mean_from_the_stack_with_no_layer": -0.49}, "r2SCAN": {"vacuum_step_hafnia_less_silica_eV": 0.673, "slab_gap_eV": 3.724, "highest_filled_state_shares": {"O": 0.95, "Si": 0.0, "Hf": 0.05, "Li": 0.0, "Y": 0.0}, "lowest_empty_state_shares": {"O": 0.68, "Si": 0.29, "Hf": 0.0, "Li": 0.02, "Y": 0.01}, "threshold_shift_V": -2.173, "largest_force_left_eV_per_angstrom": 0.116, "dopants": {"Li": {"effective_coordination_number": 3.02, "oxygen_bond_angstrom": 1.943, "share_of_its_oxygens_on_Si": 0.68, "share_of_its_oxygens_on_Hf": 0.53}, "Y": {"effective_coordination_number": 4.78, "oxygen_bond_angstrom": 2.239, "share_of_its_oxygens_on_Si": 0.83, "share_of_its_oxygens_on_Hf": 0.33}}, "Si_O_Si_bridges": 40, "oxygens_on_one_Si": 16, "O_O_bonds": 0}, "structure_from_the_learned_potentials": {"cell_angstrom": [10.5, 10.5, 28.0], "elements": "O Si O O O O Si O O O Si O O O Si O O Si O Si O Si O O O Si O Si Si O Si Si O O O O Si O O O O O Si O O O O O Si Si Si Si O O O O O O O O Si O O Si Si Si O O Si O Si O O Hf O Hf Hf Hf Hf O Hf O Hf Hf O O Hf O Hf O Hf O Hf O O Hf O O O Hf O Hf O O O O O O O O O O Hf O O O O O O O O O O O Hf Hf Hf O Hf O O Hf O O O O Hf O Hf O Hf O O O O Li O O Li Li O Li Y O O Y Li Li", "tags": "01010000100110100100010101110100001000111101111011010101101111101001001111221122122112121211222211111221222112212122211112221221111212111222212111111111111111", "positions_angstrom": [[2.121, 7.28, 5.314], [6.808, 8.381, 9.99], [10.264, 1.556, 8.049], [0.882, 2.515, 14.525], [2.691, 8.242, 7.803], [8.355, 8.876, 6.868], [4.831, 10.38, 6.197], [0.05, 10.174, 6.088], [9.688, 7.941, 13.711], [6.27, 8.581, 8.436], [0.687, 0.964, 6.825], [1.781, 6.648, 12.308], [1.556, 2.397, 9.804], [10.127, 7.461, 5.685], [4.889, 1.115, 14.411], [0.096, 8.623, 8.101], [5.405, 4.219, 6.464], [5.119, 6.052, 10.25], [1.073, 3.748, 7.654], [0.381, 2.865, 8.808], [3.674, 9.359, 5.619], [9.554, 4.276, 11.174], [3.021, 3.514, 5.79], [1.07, 7.572, 15.369], [0.8, 4.905, 5.33], [4.42, 3.782, 12.434], [8.018, 9.653, 12.673], [0.483, 1.994, 13.061], [0.868, 6.426, 5.897], [4.955, 4.818, 11.236], [1.425, 3.586, 6.078], [3.498, 0.993, 8.42], [4.831, 1.484, 5.723], [4.603, 10.494, 7.79], [3.605, 2.836, 11.35], [6.742, 6.724, 6.706], [9.913, 8.779, 6.638], [4.023, 2.496, 8.022], [3.33, 0.682, 9.998], [10.435, 3.36, 12.298], [9.922, 10.309, 11.042], [8.02, 4.134, 11.702], [6.857, 8.356, 6.95], [3.844, 7.05, 10.618], [4.073, 10.362, 15.028], [9.885, 5.811, 11.253], [6.445, 6.89, 10.529], [1.055, 6.288, 7.516], [2.285, 6.407, 10.798], [7.455, 2.971, 12.694], [1.317, 7.613, 8.406], [8.936, 0.388, 12.149], [0.813, 2.128, 5.675], [8.384, 8.493, 10.024], [2.126, 0.716, 7.568], [5.894, 8.414, 13.594], [1.67, 1.274, 12.205], [6.137, 9.443, 5.954], [7.904, 1.617, 11.857], [1.319, 7.554, 10.012], [6.409, 9.612, 12.66], [9.758, 3.596, 9.694], [3.504, 4.594, 13.528], [5.452, 5.758, 7.077], [9.95, 7.796, 15.285], [3.242, 7.932, 6.286], [4.287, 6.706, 6.47], [5.987, 9.345, 11.078], [4.372, 2.923, 6.479], [5.309, 5.519, 8.684], [2.507, 1.754, 10.934], [5.861, 3.176, 12.877], [4.387, 9.813, 19.004], [7.797, 5.792, 17.272], [2.67, 3.275, 20.665], [4.42, 4.689, 21.151], [2.653, 3.231, 15.193], [9.493, 2.998, 18.461], [4.42, 9.937, 21.164], [6.174, 5.801, 20.871], [4.416, 5.848, 17.441], [9.668, 3.272, 20.669], [0.92, 4.687, 21.151], [4.845, 8.348, 15.336], [2.684, 1.787, 16.783], [2.669, 0.549, 20.868], [2.777, 8.321, 18.605], [4.418, 8.563, 22.636], [9.696, 9.825, 18.174], [7.916, 3.314, 22.624], [4.338, 0.383, 17.151], [6.125, 4.554, 17.117], [9.67, 2.021, 22.253], [2.669, 8.523, 20.681], [4.416, 3.317, 22.622], [0.921, 9.935, 21.164], [4.596, 1.915, 18.531], [3.191, 4.226, 16.865], [7.941, 7.222, 18.535], [2.394, 6.49, 14.25], [9.866, 0.892, 13.378], [7.922, 4.687, 21.154], [0.919, 6.121, 22.682], [7.928, 4.475, 19.038], [4.42, 0.878, 22.681], [6.167, 3.277, 20.667], [6.167, 8.525, 20.681], [0.942, 3.864, 18.722], [2.434, 6.534, 17.938], [0.92, 0.877, 22.683], [0.922, 3.316, 22.622], [3.967, 6.487, 15.559], [2.67, 7.268, 22.26], [4.347, 4.443, 19.065], [7.925, 6.121, 22.685], [9.67, 0.544, 20.873], [6.172, 0.55, 20.871], [9.612, 8.98, 16.37], [8.096, 3.093, 14.176], [10.148, 1.202, 17.972], [3.21, 9.095, 16.813], [9.671, 5.799, 20.867], [9.668, 8.521, 20.68], [4.42, 6.122, 22.68], [6.198, 3.17, 18.587], [7.918, 9.935, 21.166], [6.17, 2.025, 22.252], [9.262, 4.146, 16.821], [2.842, 3.074, 18.472], [0.998, 9.41, 18.962], [5.572, 1.68, 15.771], [2.671, 2.026, 22.25], [7.661, 2.127, 17.898], [2.668, 5.802, 20.866], [1.371, 4.904, 15.165], [7.872, 9.838, 19.024], [6.333, 8.459, 18.468], [7.92, 0.876, 22.686], [9.671, 7.268, 22.26], [0.92, 8.563, 22.636], [6.172, 7.27, 22.262], [4.666, 7.29, 18.823], [7.915, 8.561, 22.638], [3.3, 8.233, 13.91], [3.778, 2.167, 13.881], [9.433, 9.902, 9.35], [2.249, 5.054, 10.041], [5.788, 0.514, 13.188], [3.479, 3.871, 9.582], [2.193, 9.274, 15.184], [9.092, 6.429, 15.73], [4.15, 8.23, 12.256], [9.89, 7.921, 11.616], [6.132, 7.066, 16.712], [5.879, 9.57, 16.79], [9.779, 4.399, 14.771], [1.287, 5.325, 17.214], [7.351, 2.271, 15.899]]}, "structure_after_r2SCAN": {"cell_angstrom": [10.5, 10.5, 28.0], "elements": "O Si O O O O Si O O O Si O O O Si O O Si O Si O Si O O O Si O Si Si O Si Si O O O O Si O O O O O Si O O O O O Si Si Si Si O O O O O O O O Si O O Si Si Si O O Si O Si O O Hf O Hf Hf Hf Hf O Hf O Hf Hf O O Hf O Hf O Hf O Hf O O Hf O O O Hf O Hf O O O O O O O O O O Hf O O O O O O O O O O O Hf Hf Hf O Hf O O Hf O O O O Hf O Hf O Hf O O O O Li O O Li Li O Li Y O O Y Li Li", "tags": "01010000100110100100010101110100001000111101111011010101101111101001001111221122122112121211222211111221222112212122211112221221111212111222212111111111111111", "positions_angstrom": [[2.121, 7.28, 5.314], [6.918, 8.376, 9.934], [10.264, 1.556, 8.049], [1.097, 2.562, 14.467], [2.691, 8.242, 7.803], [8.355, 8.876, 6.868], [4.831, 10.38, 6.197], [0.05, 10.174, 6.088], [9.993, 8.146, 13.593], [6.27, 8.581, 8.436], [0.687, 0.964, 6.825], [1.989, 6.584, 12.277], [1.581, 2.424, 9.799], [10.127, 7.461, 5.685], [5.204, 1.141, 14.25], [0.096, 8.623, 8.101], [5.405, 4.219, 6.464], [5.234, 6.064, 10.249], [1.073, 3.748, 7.654], [0.381, 2.865, 8.808], [3.674, 9.359, 5.619], [9.734, 4.383, 11.141], [3.021, 3.514, 5.79], [1.418, 7.606, 15.185], [0.8, 4.905, 5.33], [4.616, 3.704, 12.39], [8.281, 9.732, 12.428], [0.664, 2.067, 13.016], [0.868, 6.426, 5.897], [5.102, 4.822, 11.216], [1.425, 3.586, 6.078], [3.498, 0.993, 8.42], [4.831, 1.484, 5.723], [4.603, 10.494, 7.79], [3.774, 2.852, 11.224], [6.742, 6.724, 6.706], [9.913, 8.779, 6.638], [4.023, 2.496, 8.022], [3.35, 0.667, 9.984], [10.658, 3.455, 12.234], [10.145, 10.45, 10.851], [8.226, 4.3, 11.718], [6.857, 8.356, 6.95], [3.997, 7.099, 10.602], [4.411, 10.369, 14.84], [10.106, 5.908, 11.157], [6.595, 6.875, 10.463], [1.055, 6.288, 7.516], [2.438, 6.436, 10.751], [7.708, 3.064, 12.637], [1.317, 7.613, 8.406], [9.169, 0.513, 11.974], [0.813, 2.128, 5.675], [8.487, 8.548, 9.916], [2.126, 0.716, 7.568], [6.283, 8.433, 13.474], [1.86, 1.332, 12.203], [6.137, 9.443, 5.954], [8.163, 1.762, 11.708], [1.433, 7.596, 10.007], [6.682, 9.651, 12.534], [9.79, 3.648, 9.672], [3.718, 4.559, 13.456], [5.452, 5.758, 7.077], [10.309, 7.874, 15.139], [3.242, 7.932, 6.286], [4.287, 6.706, 6.47], [6.12, 9.35, 11.007], [4.372, 2.923, 6.479], [5.309, 5.519, 8.684], [2.606, 1.811, 10.884], [6.114, 3.2, 12.778], [4.855, 9.745, 18.796], [8.237, 5.77, 17.101], [3.164, 3.163, 20.463], [4.914, 4.577, 20.949], [2.935, 3.214, 15.083], [9.971, 2.995, 18.275], [4.914, 9.824, 20.962], [6.668, 5.689, 20.669], [4.872, 5.788, 17.246], [10.162, 3.159, 20.467], [1.414, 4.574, 20.949], [5.241, 8.31, 15.208], [3.062, 1.743, 16.627], [3.163, 0.437, 20.666], [3.241, 8.244, 18.415], [4.912, 8.45, 22.434], [10.176, 9.837, 18.052], [8.41, 3.202, 22.422], [4.755, 0.34, 16.969], [6.594, 4.523, 16.926], [10.164, 1.908, 22.051], [3.163, 8.411, 20.479], [4.91, 3.205, 22.42], [1.415, 9.823, 20.962], [5.062, 1.86, 18.322], [3.659, 4.163, 16.669], [8.368, 7.161, 18.383], [2.762, 6.477, 14.159], [10.042, 0.958, 13.262], [8.416, 4.575, 20.952], [1.413, 6.009, 22.48], [8.387, 4.399, 18.848], [4.914, 0.766, 22.479], [6.661, 3.165, 20.465], [6.661, 8.412, 20.479], [1.42, 3.853, 18.562], [2.888, 6.473, 17.731], [1.414, 0.765, 22.481], [1.416, 3.203, 22.42], [4.409, 6.44, 15.37], [3.164, 7.156, 22.058], [4.831, 4.374, 18.859], [8.419, 6.009, 22.483], [10.164, 0.432, 20.671], [6.666, 0.437, 20.669], [10.008, 9.017, 16.259], [8.403, 3.142, 14.089], [10.644, 1.202, 17.83], [3.665, 9.015, 16.605], [10.165, 5.687, 20.665], [10.162, 8.408, 20.478], [4.914, 6.01, 22.478], [6.675, 3.109, 18.378], [8.412, 9.822, 20.964], [6.664, 1.913, 22.05], [9.77, 4.224, 16.681], [3.312, 3.02, 18.295], [1.492, 9.365, 18.77], [5.921, 1.69, 15.586], [3.165, 1.913, 22.048], [8.146, 2.113, 17.628], [3.162, 5.689, 20.664], [1.716, 4.917, 15.115], [8.328, 9.788, 18.825], [6.786, 8.428, 18.268], [8.414, 0.764, 22.484], [10.165, 7.155, 22.058], [1.414, 8.45, 22.434], [6.666, 7.158, 22.06], [5.126, 7.233, 18.617], [8.409, 8.449, 22.436], [3.675, 8.2, 13.756], [4.087, 2.195, 13.697], [9.48, 9.997, 9.251], [2.433, 5.138, 9.896], [6.101, 0.569, 13.019], [3.713, 3.951, 9.55], [2.616, 9.28, 14.987], [9.447, 6.496, 15.519], [4.47, 8.294, 12.112], [10.039, 8.033, 11.525], [6.576, 7.054, 16.519], [6.306, 9.567, 16.575], [10.13, 4.503, 14.624], [1.65, 5.288, 17.118], [7.739, 2.206, 15.702]]}, "run_times": ["melt and quench of 2 cells with the learned potential PET-MAD, 64 runs (158 atoms): 1,985 to 5,179 s each on 4 vCPUs (AMD EPYC, Intel Xeon).", "r²SCAN relaxation, 127 runs (158 atoms): 90 to 595 s each on 16 vCPUs (AMD EPYC, Intel Xeon).", "HSE06 single point, 4 runs (158 atoms): 403 to 1,016 s each on 16 vCPUs (AMD EPYC, Intel Xeon)."]}